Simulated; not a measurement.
{"formula": "SrIr2O6", "space_group": "P-31m", "property": "magnetic ground state among collinear orders", "method": {"name": "r²SCAN", "program": "The DFT code, and the DFT code for spin–orbit coupling, in r²SCAN's locally collinear form", "known_error": "On insulators without a U in our tests, it told rightly whether a magnet has a net moment or is an antiferromagnet in 124 of 135, missed measured ordered moments by 0.4 μB on average, and gave an order to 9 of 22 that really have none."}, "notes": ["The moments are spins alone, and a site's is that within a sphere whose radius is about 0.4 of its atom's shortest bond. That holds only a third to three quarters of a 4d or 5d ion's spin.", "The values with spin–orbit coupling rest on a further run, with no atom moved and the spins started along c. All the others leave it out.", "The ground state's two gaps alone don't show whether spin–orbit coupling has inverted the bands.", "With spin–orbit coupling a gap in r²SCAN is usually too narrow, unless the bands are inverted, so it needn't be nearer the real one than the gap without.", "The magnetic orders were compared without spin–orbit coupling, which is strong on Ir, and can change which is lowest."], "caution": "Some of these results are doubtful; see the notes after them.", "values": {"magnetic_order": "antiferromagnetic", "kind_of_order_is_decided_in_this_method": false, "net_moment_μB_per_formula_unit": 0.0, "site_moments_μB": {"Ir": [0.72, -0.72], "O": [0.25, -0.25, 0.0]}, "with_spin_orbit": {"sizes_of_spin_moments_μB": {"Ir": 0.57, "O": {"from": 0.02, "to": 0.2}}}, "without_it_on_the_same_k_points": {"sizes_of_spin_moments_μB": {"Ir": 0.73, "O": {"from": 0.0, "to": 0.25}}}, "list_of_orders": [{"order": "parallel spins (0.4 μB on Ir)", "energy_meV_per_magnetic_atom": 0}, {"order": "spins opposed in 1/3 of the Ir–Ir pairs at 3.05 Å and all at 5.20 Å", "energy_meV_per_magnetic_atom": 0.3}, {"order": "the ground state's order (spins opposed in 1/3 of the Ir–Ir pairs at 3.05 Å and none at 5.20 Å)", "energy_meV_per_magnetic_atom": 0.5}, {"order": "spins opposed in none of the Ir–Ir pairs at 3.05 Å and all at 5.20 Å (0.4 μB on Ir)", "energy_meV_per_magnetic_atom": 0.7}, {"order": "spins opposed in all of the Ir–Ir pairs at 3.05 Å and all at 5.20 Å (0.5 μB on Ir)", "energy_meV_per_magnetic_atom": 40}]}, "structure": {"cell": {"a": 5.246, "c": 5.305}, "sites": [["Sr", "1a", 0, 0, 0], ["Ir", "2d", "1/3", "2/3", 0.5], ["O", "6k", 0.3708, 0, 0.3025]], "relaxed_in": "r²SCAN", "starting_structure": "a calculated one, made by putting other elements into a structure from the Materials Project or the Crystallography Open Database and relaxing it with the learned potential PET-OMat"}, "ground_state": {"method": "r²SCAN", "program": "The DFT code, and the DFT code for spin–orbit coupling, in r²SCAN's locally collinear form", "energy_above_hull_meV_per_atom": 13}, "notes_on_the_results": {"notes": ["By their coarse meshes of k-points, the list's energies can be several meV off.", "The magnetic order is undecided, since the states that were compared may fill their orbitals differently. The values are for the one that ends lowest. Spins are opposed in 1/3 of the Ir–Ir pairs at 3.03 Å. The spins form (100) layers 1.5 to 3.0 Å apart, two up and two down.", "This is the lowest state found from 14 collinear starts. The list's distances and energies, per Ir, are from rougher runs with fewer k-points, on the structure relaxed from parallel spins. With the two compared states relaxed and with the full k-points, this state lies 40 meV per Ir below parallel spins. The list leaves out further states, from +30 up.", "The starting structure's symmetry leaves electrons in a partly filled degenerate level, which this order's lower symmetry splits. Parallel spins weren't found with it split alike, so the difference between the two isn't a coupling of spins alone.", "In its magnetic order, a distortion strains the crystal by up to 1.7% and shifts atoms by up to 0.04 Å, which is averaged out in the structure that is given. Before that averaging, Ir has 6 O (2 at 1.93, 2 at 1.96 and 2 at 1.99 Å).", "Without a U, the gap in r²SCAN of a compound with moments on an open d shell can be several times too narrow.", "By the formula's charges, its Ir has four 5d electrons, and in an octahedron spin–orbit coupling usually leaves such an ion with no moment (J = 0). So the real crystal may well have no moments on Ir, and no order of them. In our tests K₂OsBr₆ and Ba₂YIrO₆ kept their moments even with the coupling, though both are really non-magnetic (Warzanowski et al., doi:10.1103/PhysRevB.108.125120, 2023; and Hammerath et al., arXiv:1707.06027, 2017).", "The two runs' gaps are 0.13 eV with the coupling and 0.33 eV without it. The gap with the coupling is given as it stands, so its difference from the ground state's own gap includes the change of PAW data. The run with the coupling was started afresh, and also from larger moments. The starts ended within 0.1 meV per atom of each other, and the first is given. The spins' common axis was held where it started, and another may be lower in energy.", "With spin–orbit coupling, Ir's spin density can point many ways within each atom, and r²SCAN has no unique form for that. The run with it takes the locally collinear form, which follows the spin's direction at each point. The gap and Ir's spin can depend strongly on that choice, and on the code. The projected form, which is the DFT code's default and takes only the spin along one axis, tends to give narrower gaps, and the multicollinear form wider ones. None is known to be the most accurate.", "The integral of the spin density's size, whatever its direction, is 2.70 μB per formula unit with the coupling and 3.38 without it."]}}